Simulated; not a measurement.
{"formula": "ZnNiO(AsO4)", "space_group": "Pnma", "property": "effective masses", "method": {"name": "r²SCAN+U without spin–orbit coupling or phonons, as the bare bands' conductivity masses, averaged over each edge's carriers at 300 K", "program": "The DFT code and BoltzTraP2 26.3.1", "known_error": "We have no test on magnets, whose masses depend strongly on the functional and the U."}, "notes": ["A carrier's mass is the harmonic mean over directions.", "The distance to the next band is the least at one k-point, among the states within 0.1 eV of the edge.", "A density-of-states mass is that of one band with both spins which would hold as many carriers.", "The moments are held in their order, which a real crystal may have lost at 300 K. Another order, even of nearly the same energy, can halve or double a heavy mass.", "These masses can depend strongly on the U, and with the same U two codes differed by a quarter in one of our tests. Real carriers in such a crystal may hop as small polarons, which are left out.", "Coordinates of k are in the reciprocal axes of the conventional cell.", "The remaining notes are on the crystal's structure and ground state.", "In our tests on oxides, the gap in r²SCAN with a U missed measured ones by 0.5 eV on average, and was about as often too wide as too narrow.", "r²SCAN+U can choose the wrong magnetic order, or give one to a crystal that really has none."], "caution": "Some of these results are doubtful; see the notes after them.", "values": {"electron_mass_mₑ": 0.8, "electron_masses_by_direction_mₑ": {"along b": 0.63, "along c": 0.87, "along a": 1.0}, "electron_density_of_states_mass_mₑ": 0.78, "effective_density_of_conduction_states_at_300_K_per_cm3": 1.7e+19, "conduction_bottom_at": "zone-boundary point k = (0, 0.5, 0.5)", "distance_to_the_next_conduction_band_of_its_spin_eV": 0.0, "distance_to_the_conduction_bottom_of_the_other_spin_eV": 1.98, "hole_mass_mₑ": 1.5, "hole_masses_by_direction_mₑ": {"along a": 1.3, "along c": 1.5, "along b": 1.6}, "hole_density_of_states_mass_mₑ": 0.89, "effective_density_of_valence_states_at_300_K_per_cm3": 2.1e+19, "valence_top_at": "Γ", "distance_to_the_next_valence_band_of_its_spin_eV": 0.15, "distance_to_the_valence_top_of_the_other_spin_eV": 0.24}, "structure": {"cell": {"a": 7.807, "b": 5.951, "c": 8.08}, "sites": [["Zn", "4c", 0.0076, 0.25, 0.3102], ["Ni", "4a", 0, 0, 0], ["As", "4c", 0.3446, 0.25, 0.8202], ["O", "4c", 0.0028, 0.25, 0.5405], ["O", "4c", 0.1474, 0.25, 0.9057], ["O", "4c", 0.3924, 0.25, 0.4049], ["O", "8d", 0.1412, 0.5118, 0.2042]], "relaxed_in": "r²SCAN+U (U = 2.4 eV on Ni)", "starting_structure": "a calculated one from the Materials Project"}, "ground_state": {"method": "r²SCAN+U", "program": "dft", "energy_above_hull_meV_per_atom": 77, "magnetic_order": "ferromagnetic"}, "notes_on_the_results": {"notes": ["Two bands of one spin meet at the conduction bottom, to within 5 meV.", "The gap of these bands, 0.41 eV, is well under HSE06's, 1.89, but HSE06 can overstate the gaps of such compounds, so either may be the nearer.", "The real crystal may be a metal, without these band edges.", "The remaining notes are on the crystal's structure and ground state.", "The crystal's relaxation began in space group P2_12_12_1 with 32 atoms in the primitive cell, and ended within 0.03 Å of the higher symmetry of space group Pnma.", "The gap depends on the magnetic order: on the k-points of the final runs in r²SCAN+U, an order with opposed spins at +2.0 meV per Ni has a gap about 0.5 eV wider than the given order's."]}, "run_times": {"this_property": ["r²SCAN+U single point with band energies, 7 runs (32 atoms, 128 k-points, spin-polarised): from 69 s (bands at 39 k-points) to 3.2 min (bands at 203 k-points) on 16 vCPUs (Intel Xeon), summing to 15 min.", "BoltzTraP2, band interpolation and Boltzmann transport (32 atoms, 12 bands, 409 irreducible k-points): 7 s on 4 vCPUs (AMD EPYC).", "Together these used 4.0 vCPU-hours."]}}